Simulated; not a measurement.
{"pair": "Be–S", "atomic_numbers": [4, 16], "series": ["Short-range repulsion between Be and another atom", "Short-range repulsion between S and another atom"], "about": "The energy of two neutral atoms as they're pushed together, over that of the separate atoms in the same method. It sets how an ion scatters and slows in plasma etching, sputtering and implantation. Each value is that of the lowest electronic state found with the nuclei at rest. A real collision can be too fast to stay in that state, and can eject electrons, and in a solid the neighbours change the last few eV.", "method": "All-electron calculations in PySCF, spin-unrestricted, with scalar relativity (spin-free X2C), Gaussian nuclei, density fitting and no spin–orbit coupling. The basis is Dyall's uncontracted all-electron triple-zeta one, to which we added even-tempered diffuse functions, and d and f functions in its gaps. It has no counterpoise correction. Of the functionals, r²SCAN is the main one, and only ωB97M-V has a term for dispersion.", "search": "At each distance r²SCAN searched the spins and the numbers of filled σ, π, δ and φ orbitals, in the like double-zeta basis, with real orbitals and the symmetry C2v. It moved one electron at a time, tried the neighbouring distances' configurations and orbitals, and tried opposite spins on the two atoms. The other methods ranked up to twelve of its configurations within 2 eV of its lowest, in that basis. Its own lowest few and each of theirs were then run in the triple-zeta basis, where each method gives its lowest. They all start from r²SCAN's orbitals, so they can miss a state that it puts higher or lacks, as where Hartree–Fock would part the two spins further, or slide into another of the same symmetry. No solution's stability was tested, so one may be a saddle point, and too high. For each free atom, up to eight within 2 eV were run in every method. A d-block atom was also run from every high-spin filling of its s and d orbitals, and of their hybrids. Under about 100 eV, Hartree–Fock then made a like search of its own for the pair, and gives the lower of its two results. MP2 and CCSD(T) weren't run on that search's states.", "correlated_methods": "CCSD(T) is unrestricted MP2 in the triple-zeta basis, plus the difference between CCSD(T) and MP2 in the double-zeta one, without its highest empty orbitals. For the pair it's the lowest over the configurations that are lowest in r²SCAN, ωB97M-V or MP2. A run with an amplitude over 0.6 has broken down, and isn't counted, for the pair or for an atom. CCSD(T) also needs the same Hartree–Fock determinant in both bases. So under 100 eV it isn't given where a jump in the difference between their MP2 correlation energies suggests otherwise, as at about 0.2% of points. MP2 and CCSD(T) correlate all 20 electrons.", "formulas": "ZBL, Kr–C and Molière aren't calculations of this pair. They're the general screened Coulomb formulas that simulators of sputtering and implantation use, with the last two on Firsov's screening length, as in SDTrimSP's manual (Mutzke et al., report IPP 2019-02).", "numerical_checks": "A sample of 89 pairs was searched again, about twice as widely. Atoms with open d shells are the hardest to search, and there is one such atom in 39 of those pairs, and two in 14. Of the sample's 1845 distances, the second search was over 0.05 eV lower at 5 (at worst by 0.08 eV, for Mg–La at 2.2 Å, or 4% of its energy of 2.11 eV), and the first at 4 (at worst by 0.12 eV, for Br–Zr at 2 Å, or 7.1% of its energy of -1.67 eV). At 24 test geometries of 12 pairs, a much finer grid, exact integrals on the same density, and dropping fewer nearly dependent functions each moved r²SCAN's repulsion by at most 0.004 eV, and at most 0.7%.", "lab_check": "This sort of pair hasn't been checked against measurements, which we have only for pairs of noble gases. Pairs of noble gases missed our check against 26 curves of 14 pairs, which were fitted to the scattering of fast beams between 1954 and 1974, and mostly come from one review (Leonas, Sov. Phys. Usp. 15, 266 (1973)). At the middles of those curves, from 0.4 to 78 eV, r²SCAN's closest approach is off by a mean 5.4% (the mark was 5%, the signed mean is +3.7% and the worst 13%), CCSD(T)'s by 5.4% and the ZBL formula's by 9.7%. In its changes between pairs, of a mean 0.61 Å, r²SCAN is off by 21% (the mark was a third), with the right sign in 219 of the 222 over 0.1 Å.", "doubts": ["Some of these results are doubtful; see the notes after them."], "free_atoms_in_r²SCAN": {"Be": {"spin": 0, "highest_filled_level_eV": -5.75}, "S": {"spin": 2, "highest_filled_level_eV": -6.39}}, "energies_eV": [{"distance_Å": 0.07, "r²SCAN": 8350.1, "LDA": 8347.2, "PBE0": 8350.4, "ωB97M-V": 8352.0, "Hartree–Fock": 8354.1, "MP2": 8350.9, "CCSD(T)": 8351.2, "ZBL": 8105.5, "Kr–C": 8461.1, "Molière": 8048.0}, {"distance_Å": 0.1, "r²SCAN": 4970.8, "LDA": 4967.6, "PBE0": 4970.8, "ωB97M-V": 4972.3, "Hartree–Fock": 4974.7, "MP2": 4971.2, "CCSD(T)": 4971.9, "ZBL": 4790.5, "Kr–C": 5033.7, "Molière": 4799.9}, {"distance_Å": 0.125, "r²SCAN": 3500.4, "LDA": 3497.1, "PBE0": 3500.2, "ωB97M-V": 3501.4, "Hartree–Fock": 3503.9, "MP2": 3500.4, "CCSD(T)": 3501.1, "ZBL": 3363.6, "Kr–C": 3551.5, "Molière": 3393.7}, {"distance_Å": 0.15, "r²SCAN": 2593.8, "LDA": 2590.2, "PBE0": 2593.5, "ωB97M-V": 2594.5, "Hartree–Fock": 2597.1, "MP2": 2593.6, "CCSD(T)": 2594.2, "ZBL": 2477.7, "Kr–C": 2630.4, "Molière": 2517.3}, {"distance_Å": 0.2, "r²SCAN": 1584.7, "LDA": 1580.3, "PBE0": 1584.6, "ωB97M-V": 1585.1, "Hartree–Fock": 1590.2, "MP2": 1585.3, "CCSD(T)": 1586.0, "ZBL": 1474.8, "Kr–C": 1587.9, "Molière": 1523.7}, {"distance_Å": 0.25, "r²SCAN": 1055.2, "LDA": 1051.0, "PBE0": 1055.4, "ωB97M-V": 1055.9, "Hartree–Fock": 1061.3, "MP2": 1056.6, "CCSD(T)": 1057.3, "ZBL": 950.7, "Kr–C": 1042.2, "Molière": 1005.2}, {"distance_Å": 0.3, "r²SCAN": 730.4, "LDA": 726.7, "PBE0": 730.6, "ωB97M-V": 731.0, "Hartree–Fock": 735.6, "MP2": 731.5, "CCSD(T)": 732.1, "ZBL": 646.0, "Kr–C": 722.4, "Molière": 703.8}, {"distance_Å": 0.35, "r²SCAN": 515.4, "LDA": 512.2, "PBE0": 515.5, "ωB97M-V": 515.7, "Hartree–Fock": 519.5, "MP2": 515.9, "CCSD(T)": 516.5, "ZBL": 456.0, "Kr–C": 520.4, "Molière": 514.7}, {"distance_Å": 0.4, "r²SCAN": 369.6, "LDA": 366.8, "PBE0": 369.6, "ωB97M-V": 369.8, "Hartree–Fock": 372.9, "MP2": 369.7, "CCSD(T)": 370.2, "ZBL": 331.6, "Kr–C": 385.7, "Molière": 389.1}, {"distance_Å": 0.45, "r²SCAN": 269.5, "LDA": 267.0, "PBE0": 269.6, "ωB97M-V": 269.7, "Hartree–Fock": 272.5, "MP2": 269.5, "CCSD(T)": 270.0, "ZBL": 246.9, "Kr–C": 292.3, "Molière": 301.9}, {"distance_Å": 0.5, "r²SCAN": 200.2, "LDA": 197.8, "PBE0": 200.3, "ωB97M-V": 200.4, "Hartree–Fock": 202.9, "MP2": 200.1, "CCSD(T)": 200.6, "ZBL": 187.6, "Kr–C": 225.5, "Molière": 238.9}, {"distance_Å": 0.6, "r²SCAN": 117.1, "LDA": 114.9, "PBE0": 117.2, "ωB97M-V": 117.2, "Hartree–Fock": 119.5, "MP2": 117.0, "CCSD(T)": 117.4, "ZBL": 113.5, "Kr–C": 139.9, "Molière": 156.5}, {"distance_Å": 0.7, "r²SCAN": 73.81, "LDA": 71.92, "PBE0": 73.9, "ωB97M-V": 73.96, "Hartree–Fock": 76.15, "MP2": 73.8, "CCSD(T)": 74.2, "ZBL": 72.2, "Kr–C": 90.77, "Molière": 106.8}, {"distance_Å": 0.8, "r²SCAN": 49.12, "LDA": 47.51, "PBE0": 49.2, "ωB97M-V": 49.24, "Hartree–Fock": 51.35, "MP2": 49.15, "CCSD(T)": 49.51, "ZBL": 47.68, "Kr–C": 60.95, "Molière": 75.02}, {"distance_Å": 0.9, "r²SCAN": 32.97, "LDA": 31.6, "PBE0": 33.05, "ωB97M-V": 33.08, "Hartree–Fock": 35.12, "MP2": 33.06, "CCSD(T)": 33.38, "ZBL": 32.42, "Kr–C": 42.07, "Molière": 53.73}, {"distance_Å": 1.0, "r²SCAN": 21.07, "LDA": 19.82, "PBE0": 21.11, "ωB97M-V": 21.14, "Hartree–Fock": 23.13, "MP2": 21.15, "CCSD(T)": 21.5, "ZBL": 22.57, "Kr–C": 29.72, "Molière": 39.04}, {"distance_Å": 1.1, "r²SCAN": 12.14, "LDA": 11.0, "PBE0": 12.18, "ωB97M-V": 12.21, "Hartree–Fock": 14.15, "MP2": 12.2, "CCSD(T)": 12.61, "ZBL": 16.01, "Kr–C": 21.39, "Molière": 28.69}, {"distance_Å": 1.2, "r²SCAN": 5.821, "LDA": 4.789, "PBE0": 5.889, "ωB97M-V": 5.923, "Hartree–Fock": 7.801, "MP2": 5.889, "CCSD(T)": 6.331, "ZBL": 11.53, "Kr–C": 15.64, "Molière": 21.27}, {"distance_Å": 1.3, "r²SCAN": 1.611, "LDA": 0.677, "PBE0": 1.718, "ωB97M-V": 1.755, "Hartree–Fock": 3.58, "MP2": 1.7, "CCSD(T)": 2.158, "ZBL": 8.427, "Kr–C": 11.58, "Molière": 15.89}, {"distance_Å": 1.4, "r²SCAN": -1.038, "LDA": -1.897, "PBE0": -0.896, "ωB97M-V": -0.854, "Hartree–Fock": 0.932, "MP2": -0.929, "CCSD(T)": -0.465, "ZBL": 6.232, "Kr–C": 8.675, "Molière": 11.94}, {"distance_Å": 1.5, "r²SCAN": -2.591, "LDA": -3.397, "PBE0": -2.42, "ωB97M-V": -2.373, "Hartree–Fock": -0.606, "MP2": -2.469, "CCSD(T)": -2.004, "ZBL": 4.659, "Kr–C": 6.557, "Molière": 9.02}], "closest_approach": {"about": "The turning point of a head-on collision with that energy in the centre-of-mass frame, by interpolating each method's energies.", "values": [{"energy_eV": 1, "distance_Å": {"r²SCAN": 1.319, "LDA": 1.29, "PBE0": 1.323, "ωB97M-V": 1.324, "Hartree–Fock": 1.397, "MP2": 1.322, "CCSD(T)": 1.338, "ZBL": 2.092, "Kr–C": 2.233, "Molière": 2.332}, "formulas'_errors_in_%_of_r²SCAN's_distance": {"ZBL": 58.6, "Kr–C": 69.3, "Molière": 76.7}, "of_the_methods_but_Hartree–Fock": {"spread_in_%_of_r²SCAN's_distance": 3.6, "against_ZBL": "all stop the atoms closer together"}}, {"energy_eV": 3, "distance_Å": {"r²SCAN": 1.262, "LDA": 1.238, "PBE0": 1.264, "ωB97M-V": 1.265, "Hartree–Fock": 1.318, "MP2": 1.264, "CCSD(T)": 1.276, "ZBL": 1.658, "Kr–C": 1.794, "Molière": 1.907}, "formulas'_errors_in_%_of_r²SCAN's_distance": {"ZBL": 31.4, "Kr–C": 42.1, "Molière": 51.1}, "of_the_methods_but_Hartree–Fock": {"spread_in_%_of_r²SCAN's_distance": 3.0, "against_ZBL": "all stop the atoms closer together"}}, {"energy_eV": 10, "distance_Å": {"r²SCAN": 1.13, "LDA": 1.114, "PBE0": 1.131, "ωB97M-V": 1.131, "Hartree–Fock": 1.161, "MP2": 1.131, "CCSD(T)": 1.137, "ZBL": 1.245, "Kr–C": 1.35, "Molière": 1.463}, "formulas'_errors_in_%_of_r²SCAN's_distance": {"ZBL": 10.2, "Kr–C": 19.5, "Molière": 29.5}, "of_the_methods_but_Hartree–Fock": {"spread_in_%_of_r²SCAN's_distance": 2.1, "against_ZBL": "all stop the atoms closer together"}}, {"energy_eV": 30, "distance_Å": {"r²SCAN": 0.922, "LDA": 0.912, "PBE0": 0.923, "ωB97M-V": 0.923, "Hartree–Fock": 0.939, "MP2": 0.923, "CCSD(T)": 0.926, "ZBL": 0.921, "Kr–C": 0.997, "Molière": 1.085}, "formulas'_errors_in_%_of_r²SCAN's_distance": {"ZBL": -0.1, "Kr–C": 8.1, "Molière": 17.7}, "of_the_methods_but_Hartree–Fock": {"spread_in_%_of_r²SCAN's_distance": 1.5, "against_ZBL": "they disagree on the sign"}}, {"energy_eV": 100, "distance_Å": {"r²SCAN": 0.633, "LDA": 0.628, "PBE0": 0.633, "ωB97M-V": 0.633, "Hartree–Fock": 0.638, "MP2": 0.633, "CCSD(T)": 0.633, "ZBL": 0.627, "Kr–C": 0.677, "Molière": 0.718}, "formulas'_errors_in_%_of_r²SCAN's_distance": {"ZBL": -0.9, "Kr–C": 7.0, "Molière": 13.5}, "of_the_methods_but_Hartree–Fock": {"spread_in_%_of_r²SCAN's_distance": 0.8, "against_ZBL": "all stop the atoms farther apart"}}, {"energy_eV": 300, "distance_Å": {"r²SCAN": 0.4327, "LDA": 0.4313, "PBE0": 0.4327, "ωB97M-V": 0.4328, "Hartree–Fock": 0.4343, "MP2": 0.4327, "CCSD(T)": 0.433, "ZBL": 0.4166, "Kr–C": 0.4451, "Molière": 0.4513}, "formulas'_errors_in_%_of_r²SCAN's_distance": {"ZBL": -3.7, "Kr–C": 2.9, "Molière": 4.3}, "of_the_methods_but_Hartree–Fock": {"spread_in_%_of_r²SCAN's_distance": 0.4, "against_ZBL": "all stop the atoms farther apart"}}, {"energy_eV": 1000, "distance_Å": {"r²SCAN": 0.2571, "LDA": 0.2565, "PBE0": 0.2571, "ωB97M-V": 0.2571, "Hartree–Fock": 0.2578, "MP2": 0.2572, "CCSD(T)": 0.2573, "ZBL": 0.2439, "Kr–C": 0.2553, "Molière": 0.2507}, "formulas'_errors_in_%_of_r²SCAN's_distance": {"ZBL": -5.1, "Kr–C": -0.7, "Molière": -2.5}, "of_the_methods_but_Hartree–Fock": {"spread_in_%_of_r²SCAN's_distance": 0.3, "against_ZBL": "all stop the atoms farther apart"}}, {"energy_eV": 3000, "distance_Å": {"r²SCAN": 0.1374, "LDA": 0.1373, "PBE0": 0.1374, "ωB97M-V": 0.1374, "Hartree–Fock": 0.1375, "MP2": 0.1374, "CCSD(T)": 0.1374, "ZBL": 0.134, "Kr–C": 0.1386, "Molière": 0.1349}, "formulas'_errors_in_%_of_r²SCAN's_distance": {"ZBL": -2.5, "Kr–C": 0.9, "Molière": -1.8}, "of_the_methods_but_Hartree–Fock": {"spread_in_%_of_r²SCAN's_distance": 0.1, "against_ZBL": "all stop the atoms farther apart"}}]}, "momentum_transfer_cross_section": {"about": "The classical scattering integral of 1 − cos θ over the impact area, at that energy in the centre-of-mass frame, by our own quadrature. A calculated curve counts only where it's positive, so the pair's attraction is left out. The nuclear stopping is the energy that the moving atom loses to one at rest, integrated over the impact area, and so is that area times half its loss in a head-on collision. It's for the elements' mean masses, and leaves out electronic stopping.", "values": [{"energy_eV": 100, "area_Å²": {"r²SCAN": 1.67, "LDA": 1.64, "PBE0": 1.67, "ωB97M-V": 1.68, "Hartree–Fock": 1.71, "MP2": 1.67, "CCSD(T)": 1.68, "ZBL": 1.6, "Kr–C": 1.88, "Molière": 2.18}, "formulas'_errors_in_%_of_r²SCAN's_area": {"ZBL": -4.2, "Kr–C": 12.1, "Molière": 30.1}, "nuclear_stopping": {"Be on S": {"energy_in_the_laboratory_eV": 128, "eV_Å²": {"r²SCAN": 73.4, "ZBL": 70.4}}, "S on Be": {"energy_in_the_laboratory_eV": 456, "eV_Å²": {"r²SCAN": 261.0, "ZBL": 250.0}}}}, {"energy_eV": 300, "area_Å²": {"r²SCAN": 0.791, "LDA": 0.784, "PBE0": 0.791, "ωB97M-V": 0.792, "Hartree–Fock": 0.799, "MP2": 0.791, "CCSD(T)": 0.792, "ZBL": 0.747, "Kr–C": 0.863, "Molière": 0.932}, "formulas'_errors_in_%_of_r²SCAN's_area": {"ZBL": -5.5, "Kr–C": 9.1, "Molière": 17.8}, "nuclear_stopping": {"Be on S": {"energy_in_the_laboratory_eV": 384, "eV_Å²": {"r²SCAN": 104.0, "ZBL": 98.4}}, "S on Be": {"energy_in_the_laboratory_eV": 1367, "eV_Å²": {"r²SCAN": 370.0, "ZBL": 350.0}}}}, {"energy_eV": 1000, "area_Å²": {"r²SCAN": 0.311, "LDA": 0.31, "PBE0": 0.311, "ωB97M-V": 0.311, "Hartree–Fock": 0.313, "MP2": 0.311, "CCSD(T)": 0.312, "ZBL": 0.28, "Kr–C": 0.314, "Molière": 0.311}, "formulas'_errors_in_%_of_r²SCAN's_area": {"ZBL": -10.0, "Kr–C": 0.7, "Molière": 0.1}, "nuclear_stopping": {"Be on S": {"energy_in_the_laboratory_eV": 1281, "eV_Å²": {"r²SCAN": 137.0, "ZBL": 123.0}}, "S on Be": {"energy_in_the_laboratory_eV": 4557, "eV_Å²": {"r²SCAN": 486.0, "ZBL": 437.0}}}}, {"energy_eV": 3000, "area_Å²": {"r²SCAN": 0.104, "LDA": 0.103, "PBE0": 0.104, "ωB97M-V": 0.104, "Hartree–Fock": 0.104, "MP2": 0.104, "CCSD(T)": 0.104, "ZBL": 0.0957, "Kr–C": 0.104, "Molière": 0.0997}, "formulas'_errors_in_%_of_r²SCAN's_area": {"ZBL": -7.7, "Kr–C": 0.3, "Molière": -3.8}, "nuclear_stopping": {"Be on S": {"energy_in_the_laboratory_eV": 3843, "eV_Å²": {"r²SCAN": 136.0, "ZBL": 126.0}}, "S on Be": {"energy_in_the_laboratory_eV": 13672, "eV_Å²": {"r²SCAN": 485.0, "ZBL": 448.0}}}}]}, "electronic_states": {"about": "In r²SCAN. The screening is the energy as a share of the bare nuclei's repulsion. The spin is the excess of electrons with one spin over those with the other, or 2S. Where S² is well over S(S + 1), the determinant mixes several spin states, and its spin needn't be the true ground state's. Other methods' spins are given where their lowest configuration's differs. A dipole is positive if the second atom's end is. The next configuration's energy is over the lowest's, and is given only where one that was run lies within 1 eV. It has to differ in its numbers of σ, π, δ or φ electrons, or of doubly filled orbitals.", "values": [{"distance_Å": 0.07, "screening": 0.634, "electrons": "12 σ, 8 π", "spin": 2, "S²": 2.0, "highest_filled_level_eV": -1.88, "dipole_D": 1.95, "spin_in_other_methods": {"LDA": 0, "PBE0": 0, "ωB97M-V": 0, "Hartree–Fock": 0, "MP2": 0, "CCSD(T)": 0}, "next_configuration_eV": 0.1, "starts_tried": 12}, {"distance_Å": 0.1, "screening": 0.539, "electrons": "12 σ, 8 π", "spin": 2, "S²": 2.0, "highest_filled_level_eV": -2.31, "dipole_D": 3.66, "next_configuration_eV": 0.53, "starts_tried": 13}, {"distance_Å": 0.125, "screening": 0.475, "electrons": "12 σ, 8 π", "spin": 2, "S²": 2.0, "highest_filled_level_eV": -2.6, "dipole_D": 3.87, "starts_tried": 13}, {"distance_Å": 0.15, "screening": 0.422, "electrons": "12 σ, 8 π", "spin": 2, "S²": 2.0, "highest_filled_level_eV": -2.55, "dipole_D": 4.0, "starts_tried": 13}, {"distance_Å": 0.2, "screening": 0.344, "electrons": "12 σ, 8 π", "spin": 0, "S²": 0.0, "highest_filled_level_eV": -3.28, "dipole_D": -2.21, "starts_tried": 5}, {"distance_Å": 0.25, "screening": 0.286, "electrons": "12 σ, 8 π", "spin": 0, "S²": 0.0, "highest_filled_level_eV": -8.05, "dipole_D": -1.77, "starts_tried": 5}, {"distance_Å": 0.3, "screening": 0.238, "electrons": "12 σ, 8 π", "spin": 0, "S²": 0.0, "highest_filled_level_eV": -8.39, "dipole_D": -1.3, "starts_tried": 5}, {"distance_Å": 0.35, "screening": 0.196, "electrons": "12 σ, 8 π", "spin": 0, "S²": 0.0, "highest_filled_level_eV": -8.04, "dipole_D": -0.84, "starts_tried": 5}, {"distance_Å": 0.4, "screening": 0.16, "electrons": "12 σ, 8 π", "spin": 0, "S²": 0.0, "highest_filled_level_eV": -7.6, "dipole_D": -0.43, "starts_tried": 5}, {"distance_Å": 0.45, "screening": 0.132, "electrons": "12 σ, 8 π", "spin": 0, "S²": 0.0, "highest_filled_level_eV": -7.18, "dipole_D": -0.08, "starts_tried": 5}, {"distance_Å": 0.5, "screening": 0.109, "electrons": "12 σ, 8 π", "spin": 0, "S²": 0.0, "highest_filled_level_eV": -6.83, "dipole_D": 0.23, "starts_tried": 5}, {"distance_Å": 0.6, "screening": 0.0762, "electrons": "12 σ, 8 π", "spin": 0, "S²": 0.0, "highest_filled_level_eV": -6.3, "dipole_D": 0.66, "starts_tried": 5}, {"distance_Å": 0.7, "screening": 0.0561, "electrons": "12 σ, 8 π", "spin": 0, "S²": 0.0, "highest_filled_level_eV": -5.98, "dipole_D": 0.77, "starts_tried": 5}, {"distance_Å": 0.8, "screening": 0.0426, "electrons": "12 σ, 8 π", "spin": 0, "S²": 0.0, "highest_filled_level_eV": -5.83, "dipole_D": 0.36, "starts_tried": 5}, {"distance_Å": 0.9, "screening": 0.0322, "electrons": "12 σ, 8 π", "spin": 0, "S²": 0.0, "highest_filled_level_eV": -5.82, "dipole_D": -0.75, "starts_tried": 6}, {"distance_Å": 1.0, "screening": 0.0229, "electrons": "12 σ, 8 π", "spin": 0, "S²": 0.0, "highest_filled_level_eV": -5.91, "dipole_D": -2.23, "starts_tried": 6}, {"distance_Å": 1.1, "screening": 0.0145, "electrons": "12 σ, 8 π", "spin": 0, "S²": 0.0, "highest_filled_level_eV": -6.22, "dipole_D": -3.31, "starts_tried": 6}, {"distance_Å": 1.2, "screening": 0.00758, "electrons": "12 σ, 8 π", "spin": 0, "S²": 0.0, "highest_filled_level_eV": -6.64, "dipole_D": -3.9, "starts_tried": 6}, {"distance_Å": 1.3, "screening": 0.00227, "electrons": "12 σ, 8 π", "spin": 0, "S²": 0.0, "highest_filled_level_eV": -7.0, "dipole_D": -4.29, "starts_tried": 7}, {"distance_Å": 1.4, "screening": -0.00158, "electrons": "12 σ, 8 π", "spin": 0, "S²": 0.0, "highest_filled_level_eV": -6.75, "dipole_D": -4.6, "starts_tried": 8}, {"distance_Å": 1.5, "screening": -0.00422, "electrons": "12 σ, 8 π", "spin": 0, "S²": 0.0, "highest_filled_level_eV": -6.47, "dipole_D": -4.88, "starts_tried": 8}]}, "convergence_with_the_basis": [{"distance_Å": 0.15, "r²SCAN_eV": {"double_zeta": 2601.1, "triple_zeta": 2593.8, "quadruple_zeta": 2593.3}, "triple_over_quadruple_in_%": 0.0}, {"distance_Å": 0.45, "r²SCAN_eV": {"double_zeta": 270.3, "triple_zeta": 269.5, "quadruple_zeta": 269.5}, "triple_over_quadruple_in_%": 0.0}, {"distance_Å": 0.9, "r²SCAN_eV": {"double_zeta": 33.41, "triple_zeta": 32.97, "quadruple_zeta": 32.95}, "triple_over_quadruple_in_%": 0.1}, {"distance_Å": 1.3, "r²SCAN_eV": {"double_zeta": 1.677, "triple_zeta": 1.611, "quadruple_zeta": 1.609}, "triple_over_quadruple_in_%": 0.2}], "against_VASP": {"about": "How close VASP's PAW files can come. These are other runs than those above: r²SCAN without spin and with Fermi smearing of 0.3 eV, for the pair and its atoms, so that both codes treat spin and occupations alike. The values are free energies. VASP had its PBE-made files, a cubic box of 11 Å and the stated cutoff. Its error is against PySCF with all electrons, and includes those of its frozen cores, its overlapping spheres, its cutoff and its box, and that of PySCF's basis. The box's reached 3.5% in tests with Cs, at 3 eV. VASP's error is given as a percentage only where the all-electron repulsion is over 3 eV. A null is a run that didn't converge or finish, as VASP's may not where its spheres overlap far.", "values": [{"distance_Å": 0.45, "all_electrons_eV": 269.1, "VASP_eV": {"Be and S at 400 eV": 183.0, "Be_sv and S at 400 eV": 213.6, "Be_sv_GW and S_h at 900 eV": 203.3}, "error_in_%": {"Be and S at 400 eV": -32.0, "Be_sv and S at 400 eV": -20.6, "Be_sv_GW and S_h at 900 eV": -24.5}}, {"distance_Å": 0.5, "all_electrons_eV": 199.8, "VASP_eV": {"Be and S at 400 eV": 151.2, "Be_sv and S at 400 eV": 161.9, "Be_sv_GW and S_h at 900 eV": 155.5}, "error_in_%": {"Be and S at 400 eV": -24.3, "Be_sv and S at 400 eV": -19.0, "Be_sv_GW and S_h at 900 eV": -22.2}}, {"distance_Å": 0.6, "all_electrons_eV": 116.7, "VASP_eV": {"Be and S at 400 eV": 105.9, "Be_sv and S at 400 eV": 97.27, "Be_sv_GW and S_h at 900 eV": 96.51}, "error_in_%": {"Be and S at 400 eV": -9.2, "Be_sv and S at 400 eV": -16.6, "Be_sv_GW and S_h at 900 eV": -17.3}}, {"distance_Å": 0.7, "all_electrons_eV": 73.43, "VASP_eV": {"Be and S at 400 eV": 75.37, "Be_sv and S at 400 eV": 62.64, "Be_sv_GW and S_h at 900 eV": 64.98}, "error_in_%": {"Be and S at 400 eV": 2.6, "Be_sv and S at 400 eV": -14.7, "Be_sv_GW and S_h at 900 eV": -11.5}}, {"distance_Å": 0.8, "all_electrons_eV": 48.73, "VASP_eV": {"Be and S at 400 eV": 53.29, "Be_sv and S at 400 eV": 42.99, "Be_sv_GW and S_h at 900 eV": 45.93}, "error_in_%": {"Be and S at 400 eV": 9.4, "Be_sv and S at 400 eV": -11.8, "Be_sv_GW and S_h at 900 eV": -5.7}}, {"distance_Å": 0.9, "all_electrons_eV": 32.58, "VASP_eV": {"Be and S at 400 eV": 36.18, "Be_sv and S at 400 eV": 30.13, "Be_sv_GW and S_h at 900 eV": 32.03}, "error_in_%": {"Be and S at 400 eV": 11.0, "Be_sv and S at 400 eV": -7.5, "Be_sv_GW and S_h at 900 eV": -1.7}}, {"distance_Å": 1.0, "all_electrons_eV": 20.68, "VASP_eV": {"Be and S at 400 eV": 22.67, "Be_sv and S at 400 eV": 20.12, "Be_sv_GW and S_h at 900 eV": 20.68}, "error_in_%": {"Be and S at 400 eV": 9.6, "Be_sv and S at 400 eV": -2.7, "Be_sv_GW and S_h at 900 eV": 0.0}}, {"distance_Å": 1.1, "all_electrons_eV": 11.75, "VASP_eV": {"Be and S at 400 eV": 12.62, "Be_sv and S at 400 eV": 11.94, "Be_sv_GW and S_h at 900 eV": 11.77}, "error_in_%": {"Be and S at 400 eV": 7.4, "Be_sv and S at 400 eV": 1.6, "Be_sv_GW and S_h at 900 eV": 0.1}}, {"distance_Å": 1.2, "all_electrons_eV": 5.434, "VASP_eV": {"Be and S at 400 eV": 5.731, "Be_sv and S at 400 eV": 5.691, "Be_sv_GW and S_h at 900 eV": 5.426}, "error_in_%": {"Be and S at 400 eV": 5.5, "Be_sv and S at 400 eV": 4.7, "Be_sv_GW and S_h at 900 eV": -0.2}}, {"distance_Å": 1.3, "all_electrons_eV": 1.224, "VASP_eV": {"Be and S at 400 eV": 1.292, "Be_sv and S at 400 eV": 1.362, "Be_sv_GW and S_h at 900 eV": 1.217}}, {"distance_Å": 1.4, "all_electrons_eV": -1.43, "VASP_eV": {"Be and S at 400 eV": -1.434, "Be_sv and S at 400 eV": -1.376, "Be_sv_GW and S_h at 900 eV": -1.425}}, {"distance_Å": 1.5, "all_electrons_eV": -2.994, "VASP_eV": {"Be and S at 400 eV": -3.011, "Be_sv and S at 400 eV": -2.97, "Be_sv_GW and S_h at 900 eV": -2.981}}, {"distance_Å": 1.6, "all_electrons_eV": -3.821, "VASP_eV": {"Be and S at 400 eV": -3.835, "Be_sv and S at 400 eV": -3.808, "Be_sv_GW and S_h at 900 eV": -3.802}}]}, "notes_on_the_results": {"doubts": ["At 0.07 Å a coupled-cluster amplitude is over 0.25, so one determinant describes the pair poorly, and MP2 and CCSD(T) are less sure there."]}, "run_times": ["a free atom's levels in PySCF, in r²SCAN and then Hartree–Fock, to choose its frozen core, 2 runs (1 atoms): 2 to 3 s each on 16 vCPUs (AMD EPYC).", "all-electron runs of a free atom in PySCF: a search of its configurations in r²SCAN, and then LDA, PBE0, ωB97M-V, Hartree–Fock, MP2 and CCSD(T), 2 runs (1 atoms): 8 to 21 s each on 16 vCPUs (AMD EPYC).", "all-electron runs of the pair at each distance in PySCF: a search of its configurations in r²SCAN, and then LDA, PBE0, ωB97M-V, Hartree–Fock, MP2 and CCSD(T) (2 atoms): 573 s on 16 vCPUs (Intel Xeon).", "a search of the pair's configurations, in all-electron Hartree–Fock in PySCF (2 atoms): 33 s on 16 vCPUs (AMD EPYC).", "all-electron r²SCAN single points without spin in PySCF, of the pair and its atoms (2 atoms): 19 s on 16 vCPUs (AMD EPYC)."]}